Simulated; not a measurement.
{"kind": "a ferroelectric domain wall's energy and its barrier to moving", "material": "ZrO₂", "phase": "the polar orthorhombic phase (Pca2₁), with its long axis a, its polar and spacer layers of oxygen stacked along b, and its polar axis c. Its non-polar parent is taken as the cubic fluorite", "condition": "on its own relaxed lattice", "wall": "180° wall on (010), with the tetragonal pattern reversed and the polar layers in register, which is locally Pbca", "domains": "B is A under the operation (a,b,−c) about a cation's site of the cubic fluorite. The tetragonal pattern is the oxygen columns' alternating shift along a.", "route": "As the wall moves, the threefold oxygens pass through the cations' plane, into the next tetrahedron along c. A layer that is half switched shears towards the monoclinic phase, and isn't counted as a form of this wall.", "method": "Plane-wave PAW DFT at 0 K, with no applied field and no zero-point energy, in our DFT code, whose builds are named with the runs below. The main method is r²SCAN+rVV10, on whose forces the structures were relaxed. The periodic cell has 132 sites and two walls, and is 56 Å long. Its first two vectors are the single domain's, and its third was free. The two domains were joined at a plane and relaxed, from 1 start. The learned potential PET-MAD then relaxed 15 shaken or shifted copies of one wall, and found no other low form that passed our tests, which bar a sheared one. The step is a climbing elastic band of 9 images, on which one wall moves by 5.06 Å to its next like place, everywhere at once. PET-MAD relaxed 4 starting paths, and DFT 2 of them, with steps that the potential proposed. The barrier counts from the wall's own form, and a band can pass a monoclinic layer that lies lower than its images show. For those starts and steps, a rough term for long-range electric fields was added to the potential. All that was done again in r²SCAN and PBEsol, each from its own relaxed crystal. The values in LDA and HSE06 are single points on the main method's structures, stretched to each one's own lattice, which tend to agree better than separate relaxations would. Our DFT code's energies are on a 4×4×1 k-mesh through Γ, where the relaxations had it shifted, at a cutoff of 540 eV (510 in HSE06). Its search for lower electronic states was on for each of those points, which were closed shells, without spin. A real wall moves far more easily, by small nuclei and with the help of heat.", "numerical_checks": "In a few early wurtzites and PbTiO₃, VASP's wall energies and barriers on the same structures lay within 3% of these. In 19 walls a search three times as wide changed no energy by over 0.1%, and lowered no barrier by over 3.4 mJ/m² (7%). In short cells of 17 wurtzites and PbTiO₃ the RPA's wall energies lay 3 to 14% over r²SCAN's, and its barriers within 9%. In AgI, CuI and CuBr its energies were 25 to 290% higher, and its barriers up to 41%. In nine fluorites its energies lay within 3%, but for the Pbca wall's, which were about 10 mJ/m² (35 to 71%) lower, and its barriers were up to 54% higher. In longer cells GaN's values moved by under 1%, and the energy and barrier of PbTiO₃'s 90° wall by 1.5 and 11%.", "series": ["Domain walls in ZrO₂, on its own relaxed lattice, changing the wall", "The 180° wall on (010), with the tetragonal pattern reversed and the polar layers in register, which is locally Pbca, moving so that the threefold oxygens pass through the cations' plane, into the next tetrahedron along c, in bulk ZrO₂ that is strained across its polar axis, changing the biaxial strain", "The 180° wall on (010), with the tetragonal pattern reversed and the polar layers in register, which is locally Pbca, moving so that the threefold oxygens pass through the cations' plane, into the next tetrahedron along c, in bulk ZrO₂ that is strained across its polar axis, changing the strain along a", "The 180° wall on (010), with the tetragonal pattern reversed and the polar layers in register, which is locally Pbca, moving so that the threefold oxygens pass through the cations' plane, into the next tetrahedron along c, in bulk ZrO₂ that is strained across its polar axis, changing the strain along b", "The 180° wall on (010), with the tetragonal pattern reversed and the polar layers in register, which is locally Pbca, moving so that the threefold oxygens pass through the cations' plane, into the next tetrahedron along c, in crystals of the fluorite family on their own lattices, changing the crystal"], "lab_check": "No measured wall energy, barrier or binding energy was found for HfO₂ or ZrO₂, so these values are unchecked. Of the first twelve 180° walls calculated in Hf₀.₅Zr₀.₅O₂, the main method's lowest is the one that is locally Pbca, which is the one that has been imaged (PMC8814215). That is a weak test, since earlier calculations agree. A preprint's line scans find more La at two of HfO₂'s walls than in the domains (arXiv:2603.15041), and our mark, set beforehand, was that La paired with a vacancy binds by over 0.05 eV at more than half of the walls. It does so at four of the six that were calculated, one of them by only 0.07 eV, and the other two give no binding, since the vacancy hops. That too is weak, as it tests only a sign, and our rule for telling a hop was settled after those runs.", "wall_energy_mJ_per_m2": {"r²SCAN+rVV10": -22.6, "r²SCAN": -10.8, "PBEsol": -16.9, "LDA": -25.5, "HSE06": -3.7}, "barrier_to_one_step_mJ_per_m2": {"r²SCAN+rVV10": 184.1, "r²SCAN": 190.6, "PBEsol": 186.5, "LDA": 199.5, "HSE06": 219.7}, "agreement": "The methods agree on the sign of the wall's energy, and span 85% of the largest value. The methods agree on the sign of the barrier, and span 16% of the largest value.", "frame": "The wall lies in the xy plane, with the domain A above it and B below, and a step moves it upwards, so that B grows. From the non-polar parent, A's cations are shifted against its anions towards +x, and B's towards −x, and at a 90° wall both towards +z as well. A row is a line of atoms along x.", "in_r²SCAN+rVV10": {"single_domain": {"lattice_Å": {"a": 5.271, "b": 5.06, "c": 5.083}, "change_of_polarisation_as_the_wall_passes_by_Berry_phases_µC_per_cm2": 132.8}, "expansion_across_the_wall_pm": -4, "offset_of_A's_cation_lattice_from_B's_along_x_and_y_pm": [-9, 0], "rows_across_the_wall": {"columns": "element, height above the wall (Å), shift along x (Å) from the middle of its four cations in the cubic parent", "rows": ["O -7.6 0.575", "O -7.6 0.578", "O -5.1 0.005", "O -5.1 0.004", "O -2.5 0.608", "O -2.5 0.620", "O 0.0 0.014", "O 0.0 -0.014", "O 2.5 -0.620", "O 2.5 -0.608", "O 5.1 -0.004", "O 5.1 -0.005", "O 7.6 -0.577", "O 7.6 -0.575"]}, "bonds_and_charges": {"about": "An ion's neighbours are the counter-ions within 1.27 times the mean of its three shortest bonds.", "in_a_domain": {"O": {"least_and_most_Bader_charge": [-1.35, -1.34]}, "Zr": {"ions_by_number_of_neighbours": {"7": 4}, "shortest_mean_longest_bond_Å": [2.035, 2.16, 2.253], "least_and_most_Bader_charge": [2.69, 2.69]}}, "within_2.9_Å_of_the_wall": {"O": {"least_and_most_Bader_charge": [-1.35, -1.34]}, "Zr": {"ions_by_number_of_neighbours": {"7": 4}, "shortest_mean_longest_bond_Å": [2.037, 2.158, 2.229], "least_and_most_Bader_charge": [2.69, 2.69]}}, "the_same_at_the_top_of_the_step": {"Zr": {"ions_by_number_of_neighbours": {"6": 2, "7": 4}, "shortest_mean_longest_bond_Å": [2.012, 2.149, 2.237], "least_and_most_Bader_charge": [2.67, 2.69]}, "O": {"least_and_most_Bader_charge": [-1.35, -1.33]}}}, "step": {"wall's_area_in_the_cell_Å2": 26.8, "images'_energies_meV": [0, 11, 45, 186, 306, 37, 308, 202, 63, 9, 0], "share_of_the_step's_dipole_by_formal_charges": [0.0, 0.02, 0.04, 0.14, 0.27, 0.5, 0.72, 0.85, 0.94, 0.98, 1.0], "furthest_move": "O, by 1.22 Å", "order": "The cell's 2 moving rows go partly out of step."}}, "in_r²SCAN": {"lattice_Å": {"a": 5.286, "b": 5.072, "c": 5.097}, "change_of_polarisation_as_the_wall_passes_by_Berry_phases_µC_per_cm2": 135.9}, "in_PBEsol": {"lattice_Å": {"a": 5.256, "b": 5.05, "c": 5.07}, "change_of_polarisation_as_the_wall_passes_by_Berry_phases_µC_per_cm2": 132.6}, "band_edges": {"about": "On the k-mesh, with the potentials lined up in the middles of the domains.", "r²SCAN+rVV10": {"gap_of_a_single_domain_eV": 4.406, "gap_of_the_cell_with_walls_eV": 4.352, "shifts_of_its_valence_and_conduction_edges_eV": [-0.01, -0.06]}, "HSE06": {"gap_of_a_single_domain_eV": 5.531, "gap_of_the_cell_with_walls_eV": 5.483, "shifts_of_its_valence_and_conduction_edges_eV": [-0.01, -0.06]}}, "structure_in_r²SCAN+rVV10": {"about": "The atoms within 5.5 Å of the plane where the domains were joined, in Å.", "cell": [[5.083, 0.0, 0.0], [0.0, 5.271, 0.0], [0.0, 0.0, 55.596]], "atoms": ["O 1.319 1.404 -4.848", "O 3.860 1.232 -4.848", "O 1.318 4.042 -5.248", "O 3.860 3.865 -5.248", "Zr 0.045 2.804 -3.872", "Zr 2.587 -0.168 -3.872", "O -0.631 1.962 -2.137", "O 1.910 0.674 -2.137", "O -0.619 4.596 -2.904", "O 1.923 3.311 -2.904", "Zr 0.018 0.176 -1.166", "Zr 2.560 2.461 -1.165", "O 1.287 1.376 0.218", "O 3.829 1.260 0.218", "O 1.259 3.895 -0.222", "O 3.800 4.012 -0.222", "Zr -0.013 2.811 1.162", "Zr 2.528 -0.175 1.162", "O 0.624 1.960 2.900", "O 3.165 0.675 2.900", "O 0.636 4.598 2.133", "O 3.177 3.309 2.133", "Zr -0.040 0.168 3.868", "Zr 2.501 2.467 3.868", "O 1.228 1.229 5.244", "O 3.770 1.406 5.244", "O 1.228 3.867 4.844", "O 3.769 4.039 4.844"]}, "run_times": ["r²SCAN+rVV10 relaxation of the unit cell in our DFT code, with starts or steps proposed by the learned potential PET-MAD, and its Berry phases (12 atoms): 42 s on 8 vCPUs (AMD EPYC).", "r²SCAN+rVV10 relaxations and elastic bands of a clean wall in our DFT code, with starts or steps proposed by the learned potential PET-MAD (132 atoms): 6,166 s on 16 vCPUs (AMD EPYC).", "r²SCAN+rVV10 single points in our DFT code, with a search for lower electronic states (132 atoms): 853 s on 16 vCPUs (AMD EPYC).", "LDA relaxation of the unit cell in our DFT code, with starts or steps proposed by the learned potential PET-MAD, and its Berry phases (12 atoms): 42 s on 8 vCPUs (AMD EPYC).", "LDA single points in our DFT code, with a search for lower electronic states (132 atoms): 184 s on 16 vCPUs (AMD EPYC).", "HSE06 relaxation of the unit cell in our DFT code, with starts or steps proposed by the learned potential PET-MAD (12 atoms): 51 s on 8 vCPUs (AMD EPYC).", "HSE06 single points in our DFT code, with a search for lower electronic states (132 atoms): 102 s on one H200.", "r²SCAN relaxation of the unit cell in our DFT code, with starts or steps proposed by the learned potential PET-MAD, and its Berry phases (12 atoms): 49 s on 8 vCPUs (AMD EPYC).", "r²SCAN relaxations and elastic bands of a clean wall in our DFT code, with starts or steps proposed by the learned potential PET-MAD (132 atoms): 6,517 s on 16 vCPUs (AMD EPYC).", "r²SCAN single points in our DFT code, with a search for lower electronic states (132 atoms): 761 s on 16 vCPUs (AMD EPYC).", "PBEsol relaxation of the unit cell in our DFT code, with starts or steps proposed by the learned potential PET-MAD, and its Berry phases (12 atoms): 51 s on 8 vCPUs (AMD EPYC).", "PBEsol relaxations and elastic bands of a clean wall in our DFT code, with starts or steps proposed by the learned potential PET-MAD (132 atoms): 2,726 s on 16 vCPUs (AMD EPYC).", "PBEsol single points in our DFT code, with a search for lower electronic states (132 atoms): 228 s on 16 vCPUs (AMD EPYC)."]}